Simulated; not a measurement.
{"formula": "Ga5As3Se3", "space_group": "Pmm2", "property": "point defect", "of": {"defect": "As on Ga's site", "site": ["Ga", "1a", 0, 0, 0]}, "method": {"name": "r²SCAN+rVV10 supercell at one k-point, searched from several starting structures in PBEsol, corrected for its size, and set against HSE06's band edges", "program": "VASP 6.6.1, with our DFT code for the band edges and the permittivity, and pydefect 0.10.1 for the correction"}, "notes": ["Only the nearest neighbours are listed, so longer bonds may be left out."], "caution": "Some of these results are doubtful; see the notes after them.", "values": {"host_band_gap_eV": 1.47, "stable_charges": null, "transition_levels": [{"charges": "+1/0", "above_valence_band_eV": null, "below_conduction_band_eV": null}], "formation_energy_with_fermi_level_at_valence_band_top_eV": {"+1": null, "0": 1.7}, "formation_energy_with_fermi_level_in_mid_gap_eV": 1.7, "growth_for_these_energies": {"favours_the_defect": "most", "chemical_potentials_from_elements_at_0_K_eV": {"As": 0.0, "Ga": -0.88}, "in_equilibrium_with": ["the phases into which the crystal would decompose, in its place", "elemental As", "solid GaAs from the Materials Project"]}, "opposite_growth": {"chemical_potentials_from_elements_at_0_K_eV": {"As": -0.29, "Ga": -0.59}, "in_equilibrium_with": ["the phases into which the crystal would decompose, in its place", "solid GaAs from the Materials Project", "solid Ga₂Se₃ from the Materials Project", "solid GaSe from the Materials Project"], "adds_to_formation_energy_eV": 0.59}, "unpaired_electrons": {"+1": 1, "0": 0}}, "structure": {"cell": {"a": 3.932, "b": 11.768, "c": 5.62}, "sites": [["Ga", "1a", 0, 0, 0], ["Ga", "2g", 0, 0.3419, 0.0079], ["Ga", "2h", 0.5, 0.1695, 0.5033], ["As", "1c", 0.5, 0, 0.2541], ["As", "2g", 0, 0.1718, 0.7573], ["Se", "1b", 0, 0.5, 0.7553], ["Se", "2h", 0.5, 0.3454, 0.2768]], "relaxed_in": "r²SCAN+rVV10", "starting_structure": "a calculated one, made by putting other elements into a structure from the Materials Project or the Crystallography Open Database and relaxing it with the learned potential PET-OMat"}, "ground_state": {"method": "r²SCAN+rVV10", "program": "our DFT code", "energy_above_hull_meV_per_atom": 7, "magnetic_order": "none"}, "notes_on_the_results": {"notes": ["Charges from +2 to 0 were calculated, in a supercell of 55 atoms whose images lie 9.7 Å apart. There, at one mean-value k-point, away from Γ, VASP relaxed twelve defect structures with PBEsol, and then, with r²SCAN+rVV10, the best at each charge that the defect held. A relaxation stops, often at its first step in the second functional, once it is predicted to gain under 4 meV more in the first or 8 meV in the second, and that gain is counted. One that runs out of steps may have up to 50 meV left. The size correction (after Kumagai and Oba) uses a static permittivity of 11.1 to 12.8 by axis. Of three sites it is on the one that is lowest at a charge of +2, by 0.21 and 0.47 eV in PBEsol. Its other charges were started only there, and on another site its levels may differ.", "Aligned by the mean electrostatic potential, HSE06's valence-band top lies 0.28 eV below r²SCAN+rVV10's, and its conduction-band bottom 0.26 eV above r²SCAN+rVV10's, whose gap is 0.93 eV with the supercell's settings. Unless it is said below, a deep level stays put while those edges move, so its depth changes by that edge's shift.", "At a charge of +1 the hole has a wide orbital made of the band's own states, so that hole's energy is counted from the valence-band top, and moves with it from r²SCAN to HSE06.", "At a charge of +1, with one unpaired electron and 76% of the atoms' spin on five As, it has 4 As at 2.51 to 2.54 Å, where Ga had 4 As at 2.43 Å. At a charge of 0, it has 4 As at 2.59 Å, where Ga had 4 As at 2.43 Å.", "These energies put the crystal 7 meV per atom above its competing phases of other formulas, which is within the functional's error, so it is taken as level with them, which narrows the chemical potentials' range or fixes them.", "The following capture's numbers are only for information, and aren't settled, since the energy of one of its two charges isn't. At a charge of +1 the defect can capture an electron from the conduction-band bottom, which frees 1.13 eV. The atoms then move, by 2.2 amu^½ Å in mass-weighted distance, and give 0.18 eV to phonons, so the emission peaks at 0.95 eV. Of that relaxation, 0.04 eV is the correction for the cell's size, mostly for the ions' polarisation beyond it. The motion and its forces are only those within the cell. By the forces that set off that motion, the phonons' mean energy is 25 meV, and so the Huang–Rhys factor is 7.2. That makes the band 0.16 eV wide at half its height in the cold, and 0.23 eV at 300 K. The two states' parabolas cross 1.3 eV up, which is the classical barrier to capture without light. Any error in HSE06's gap passes into these energies.", "No run was made at a negative charge, since the search stops where PBEsol shows no level of the defect's own for more electrons, so such a state isn't ruled out. Not every starting structure settled in the search for a distortion that traps an electron at a charge of +2, so a lower state at a charge of +1 may have been missed.", "This method gives each carrier all of its band edge's move from r²SCAN to HSE06, or none of it, though a carrier may really take a part. Carriers in a wide orbital are given all of it, which raises the calculated state by 0.6 eV at a charge of +2 and 0.3 eV at +1, and may be too much. So the energy at a charge of +2 or +1 turns on that, and isn't settled. That leaves the list of stable charges and the level (+1/0) unsettled.", "These numbers aren't settled, and are only for information. The charges that came out stable are +1 and 0. With the Fermi level at the valence-band top, the formation energy came out at 1.46 eV at a charge of +2 and 1.36 eV at +1. Counted from the valence-band top, the runs put the level (+1/0) at 0.34 eV.", "The remaining notes are on the crystal's structure and ground state.", "At its size, the gap in r²SCAN+rVV10 is typically 20 to 40% too narrow, by our tests, and can be under half the real one."], "on_the_method": {"known_error": "This sort of defect wasn't checked systematically, but donors' levels deeper than 0.1 eV were 0.4 eV from measured ones on average, and anion vacancies' 0.6 eV; formation energies were 0.5 eV off for Schottky and Frenkel pairs, nearly all in halides, and a like calculation of neutral oxygen vacancies was 0.8 eV off."}}, "run_times": {"this_property": ["Our DFT code, r²SCAN single point, 2 runs (11 atoms): 19 s (32 k-points) and 36 s (140 k-points) on 4 vCPUs (AMD EPYC).", "Our DFT code, r²SCAN single point with band energies (11 atoms, 100 k-points, bands at 118 k-points): 21 s on 16 vCPUs (AMD EPYC).", "Our DFT code, r²SCAN single point with band energies (11 atoms, 100 k-points, bands at 26 k-points): 25 s on 4 vCPUs (AMD EPYC).", "Our DFT code, HSE06 single point with band energies (11 atoms, 64 k-points, bands at 1 k-point): 3.2 min on 16 vCPUs (Intel Xeon).", "Our DFT code, r²SCAN single point with band energies (11 atoms, 72 k-points, bands at 4 k-points): 24 s on 4 vCPUs (Intel Xeon).", "Our DFT code, r²SCAN DFPT Γ-point phonons, permittivity and Born charges with their ground state (11 atoms, 100 k-points, further k-points of its own for the field's response): 3.0 min on 16 vCPUs (Intel Xeon).", "pydefect, finite-size charge corrections, 10 runs: 2 to 3 s each on 4 vCPUs, summing to 22 s.", "Its runs, timed or not, include those on the perfect crystal, and any on an element, but not those behind its hull of competing phases."]}}